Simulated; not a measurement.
{"formula": "CsCr5Te8", "space_group": "C2/m", "property": "magnetic moments under pressure", "method": {"name": "r²SCAN+rVV10, from cells of slightly less and more volume with the shape and atoms relaxed, at 0 K", "program": "dft", "known_error": "In our tests of r²SCAN on three strongly magnetic metals, the net moment's fall with pressure was within 12% of the measured one in two of them, but three times too small in YFe₂, and in 29 crystals whose d ln m/d ln V was 1 or more, another meta-GGA found no magnetic order in half, and typically differed by a factor of two in the rest."}, "notes": ["The values leave out spin–orbit coupling.", "The remaining notes are on the crystal's structure and ground state.", "r²SCAN+rVV10 can give a metal moments that are too large, or that the real one lacks, and can choose the wrong order.", "r²SCAN's large moments on Cr made several metals' volumes over 5% too large in our tests."], "values": {"log_moment_slope_with_log_volume": 0.41, "hydrostatic_bulk_modulus_GPa": 40.2}, "structure": {"cell": {"a": 20.469, "b": 3.993, "c": 9.714, "beta": 104.17}, "sites": [["Cs", "2a", 0, 0, 0], ["Cr", "2d", 0, 0.5, 0.5], ["Cr", "4i", 0.1598, 0, 0.4853], ["Cr", "4i", 0.2041, 0, 0.8318], ["Te", "4i", 0.0735, 0, 0.6583], ["Te", "4i", 0.2607, 0, 0.3418], ["Te", "4i", 0.3291, 0, 0.0076], ["Te", "4i", 0.411, 0, 0.6688]], "relaxed_in": "r²SCAN+rVV10", "starting_structure": "a calculated one from the Materials Project"}, "ground_state": {"method": "r²SCAN+rVV10", "program": "dft", "energy_above_hull_meV_per_atom": 0, "magnetic_order": "ferromagnetic"}, "notes_on_the_results": {"notes": ["With 2% less and more volume (steps of 0.02 in ln V), and the shape and atoms relaxed, in the same magnetic order, the pressure changes by +0.84 and −0.76 GPa, which is a bulk modulus of 40.2 GPa. Each 1% of volume changes a by 0.36%, b by 0.25% and c by 0.44%, and the angles too.", "The integral of the spin density's size, which is 1.42 μB per atom, changes by −0.80% when squeezed and by +0.84% when stretched, so d ln m/d ln V is 0.41. The net moment changes by +0.003 and −0.003 μB per formula unit."]}, "run_times": {"this_property": ["r²SCAN+rVV10 relaxation in a fixed cell, 7 runs (14 atoms, 240 k-points, spin-polarised): from 78 s (3 steps) to 1.8 min (5 steps) on 16 vCPUs (AMD EPYC), summing to 11 min."]}}